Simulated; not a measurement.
{"material": "P6₃/mmc Be(0001) on Pnma NiSi(001)", "family": "joints between two conductors", "design": {"substrate": "NiSi", "film": "Be", "fit": 1}, "method": "One abrupt interface between two stoichiometric slabs in vacuum, at 0 K, with the film strained to the substrate. Indices are on the axes of each space group's standard setting. Each crystal was relaxed beforehand in r²SCAN+rVV10 in VASP. The learned potential PET-MAD ranked its faces and endings, and with D3 chose the arrangement, and but for magnetic metals and some other magnets set the film's thinning and inner displacements and each slab's far face, which DFT holds as they are. r²SCAN+rVV10 in our DFT code (PAW, 480 eV, dipole correction) relaxed up to 6 Å on each side of the interface, and the same atoms of each slab alone, for up to three pairs of endings. The values are those of the pair with the highest work of separation less the cost of its two cuts, which is the potential's less what the bare slabs gain in DFT.", "check_against_measurements": {"summary": "The works were compared with published values for 30 pairs. The 6 pairs of solid elements, whose values rest on estimated surface energies, were 0.27 J/m² off (root mean square), but the 24 of a metal on a carbide, nitride or boride, mostly measured as liquid drops and then raised by 28% (the median by which the solid metals' calculated surface energies exceed their liquids' measured surface tensions), were 1.3 J/m² too high on average, and their differences hardly beat predicting none (1.15 against 1.26 J/m²). The work functions of 41 faces, nearly all of elements, were 0.31 eV off, and 0.11 eV too low on average. Works between other compounds, and the distance, are unchecked. About a fifth of the library was added after this comparison: most of its magnets, ordered alloys and semimetals, every crystal of over 24 atoms, and those with Pr, Nd or a noble gas.", "properties": {"work of separation": {"bar": "missed, with an error in a change of 1.18 J/m², against a bar of 0.45 and 1.44 for predicting no change", "least_change_taken_as_resolved": "1.45 J/m²"}, "contact potential": {"bar": "missed, with an error in a change of 0.41 eV, against a bar of 0.30 and 0.82 for predicting no change", "least_change_taken_as_resolved": "0.45 eV"}}}, "warnings": ["Nothing tests how far the two crystals would react in time, or whether this interface could be grown. Other faces, endings or oxygen contents can give very different values."], "substrate": {"formula": "NiSi", "space_group": "Pnma", "lattice_lengths_A": [5.109, 3.329, 5.567], "face": "(001)", "cells_in_the_ending": 1, "outer_planes_before_relaxing": "Si, Ni at 0.6 Å, Ni at 1.3 Å, Si at 1.9 Å", "on_the_relaxed_bare_face": "each element's outermost atom lies at a depth of 0.0 Å for Si and 0.7 Å for Ni", "bare_work_function_eV": 4.62}, "film": {"formula": "Be", "space_group": "P6_3/mmc", "lattice_lengths_A": [2.261, 2.261, 3.574], "face": "(0001)", "cells_in_the_ending": 1, "outer_planes_before_relaxing": "Be, Be at 1.8 Å", "note": "The lattice lengths are the unstrained crystal's, and the bare levels the strained film's.", "bare_work_function_eV": 5.4}, "fit": "11 cells of Be(0001) on 3 of NiSi(001), with [5-4-10] along [1-10], in 51.0 Å² and 126 atoms; the film is strained by +3.7% and +1.0% in the plane and −0.1% along its normal", "values": {"work_of_separation_J_per_m2": 2.82, "shortest_distance_across_A": 2.12, "contact_potential_eV": 0.79}, "standard_errors": {}, "definitions": {"work_of_separation_J_per_m2": "The energy to part the interface into two relaxed slabs, with the film still strained.", "shortest_distance_across_A": "The shortest distance between an atom of the substrate and one of the film.", "contact_potential_eV": "The film's work function less the substrate's, on the bare faces that join."}, "search": ["the learned potential PET-MAD, with D3's dispersion, relaxed 32 placings, and has a work of separation of 2.94 J/m² for this one", "NiSi ends, before relaxing and in one cell of its face, in Si, Ni at 0.6 Å, Ni at 1.3 Å, Si at 1.9 Å", "Be ends, before relaxing and in one cell of its face, in Be, Be at 1.8 Å"], "other_endings": [], "bonding": "shortest distance across 2.12 Å (Be–Si, the film's atom first); contacts within 1.17 times their covalent radii and 0.7 Å of both atoms' shortest: Be–Si 13.7 per nm² at 2.12–2.40 Å, Be–Ni 15.7 per nm² at 2.24–2.49 Å", "structure": {"cell_A": [[3.329, 5.109, 0.0], [-6.657, 5.109, 0.0], [0.0, 0.0, 38.4]], "symbols": "Si Ni Ni Si Si Ni Ni Si Si Ni Ni Si Si Ni Ni Si Si Ni Ni Si Si Ni Ni Si Si Ni Ni Si Si Ni Ni Si Si Ni Ni Si Si Ni Ni Si Si Ni Ni Si Si Ni Ni Si Si Ni Ni Si Si Ni Ni Si Si Ni Ni Si Be Be Be Be Be Be Be Be Be Be Be Be Be Be Be Be Be Be Be Be Be Be Be Be Be Be Be Be Be Be Be Be Be Be Be Be Be Be Be Be Be Be Be Be Be Be Be Be Be Be Be Be Be Be Be Be Be Be Be Be Be Be Be Be Be Be", "substrate_atoms": 60, "positions_from_the_learned_potential_A": [[-0.83, 6.04, 7.67], [-2.5, 7.53, 8.09], [-5.82, 5.02, 8.75], [-4.16, 3.46, 9.23], [-2.5, 6.72, 10.24], [-0.83, 5.13, 10.8], [-0.83, 7.71, 11.46], [-2.5, 9.3, 12.06], [-0.83, 6.02, 12.97], [-2.5, 7.62, 13.56], [-5.82, 5.07, 14.24], [-4.16, 3.47, 14.83], [-2.51, 6.74, 15.72], [-0.83, 5.14, 16.38], [-0.89, 7.66, 17.0], [-2.5, 9.28, 17.63], [-0.99, 6.0, 18.63], [-2.71, 7.56, 19.12], [-5.45, 5.09, 19.9], [-0.84, 8.27, 20.09], [-4.16, 6.04, 7.67], [0.83, 2.42, 8.09], [0.83, 5.02, 8.75], [-4.16, 8.57, 9.23], [0.83, 1.61, 10.24], [-4.16, 5.13, 10.8], [-4.16, 7.71, 11.46], [0.83, 4.19, 12.06], [-4.16, 6.02, 12.97], [0.83, 2.51, 13.56], [0.83, 5.07, 14.24], [-4.16, 8.58, 14.83], [0.84, 1.64, 15.71], [-4.18, 5.14, 16.3], [-4.18, 7.73, 16.98], [0.85, 4.23, 17.65], [-4.16, 6.0, 18.38], [1.0, 2.54, 19.22], [0.8, 5.15, 19.83], [-4.04, 9.09, 20.02], [-0.83, 0.94, 7.67], [-2.5, 2.42, 8.09], [-2.5, 5.02, 8.75], [-0.83, 3.46, 9.23], [0.83, 6.72, 10.24], [2.5, 5.13, 10.8], [-0.83, 2.6, 11.46], [-2.5, 4.19, 12.06], [-0.83, 0.91, 12.97], [-2.5, 2.51, 13.56], [-2.5, 5.07, 14.24], [-0.83, 3.47, 14.83], [0.84, 6.75, 15.78], [2.51, 5.16, 16.39], [-0.75, 2.59, 17.02], [-2.51, 4.14, 17.53], [-0.66, 0.96, 18.65], [-2.47, 2.4, 18.89], [-2.78, 4.94, 19.84], [-0.9, 3.64, 19.95], [-1.54, 8.52, 30.73], [-2.87, 8.37, 28.91], [-1.54, 8.52, 27.13], [-2.87, 8.38, 25.34], [-1.55, 8.58, 23.61], [-2.73, 8.41, 21.7], [-5.17, 5.74, 30.73], [0.16, 0.48, 28.91], [-5.17, 5.73, 27.13], [0.16, 0.47, 25.35], [-5.16, 5.74, 23.57], [0.15, 0.45, 21.79], [-3.36, 7.13, 30.73], [-4.68, 6.98, 28.91], [-3.35, 7.13, 27.13], [-4.68, 6.98, 25.33], [-3.34, 7.15, 23.51], [-4.65, 7.02, 21.5], [-0.63, 1.56, 30.73], [1.37, 6.51, 28.91], [-0.63, 1.55, 27.13], [1.38, 6.51, 25.35], [-0.64, 1.51, 23.54], [1.33, 6.52, 21.66], [1.18, 2.95, 30.73], [-0.14, 2.8, 28.91], [1.19, 2.95, 27.13], [-0.14, 2.79, 25.35], [1.18, 2.92, 23.55], [-0.16, 2.73, 21.84], [-3.66, 9.45, 30.73], [1.67, 4.19, 28.91], [-3.66, 9.45, 27.13], [1.67, 4.18, 25.36], [-3.66, 9.44, 23.6], [1.55, 4.23, 21.9], [-2.75, 2.49, 30.73], [-0.75, 7.44, 28.91], [-2.75, 2.48, 27.13], [-0.75, 7.45, 25.36], [-2.7, 2.49, 23.6], [-0.72, 7.4, 22.04], [-0.93, 3.88, 30.73], [-2.26, 3.73, 28.91], [-0.93, 3.88, 27.13], [-2.26, 3.73, 25.36], [-0.92, 3.89, 23.61], [-2.27, 3.71, 21.8], [0.88, 5.27, 30.73], [-0.45, 5.12, 28.91], [0.88, 5.27, 27.13], [-0.45, 5.12, 25.36], [0.87, 5.28, 23.62], [-0.48, 5.14, 21.78], [-3.05, 4.81, 30.73], [-4.38, 4.66, 28.91], [-3.05, 4.8, 27.13], [-4.38, 4.67, 25.36], [-3.05, 4.81, 23.61], [-4.28, 4.73, 21.79], [-1.24, 6.2, 30.73], [-2.57, 6.05, 28.91], [-1.24, 6.2, 27.13], [-2.57, 6.06, 25.35], [-1.24, 6.17, 23.6], [-2.5, 6.1, 21.76]], "relaxed_positions_A": [[-0.83, 6.04, 7.67], [-2.5, 7.53, 8.09], [-5.82, 5.02, 8.75], [-4.16, 3.46, 9.23], [-2.5, 6.72, 10.24], [-0.83, 5.13, 10.8], [-0.83, 7.71, 11.46], [-2.5, 9.3, 12.06], [-0.83, 6.02, 12.97], [-2.5, 7.62, 13.56], [-5.82, 5.07, 14.24], [-4.16, 3.47, 14.83], [-2.51, 6.74, 15.74], [-0.82, 5.14, 16.39], [-0.89, 7.65, 16.99], [-2.5, 9.27, 17.65], [-1.0, 6.03, 18.65], [-2.75, 7.56, 19.2], [-5.45, 5.06, 19.9], [-0.84, 8.26, 20.13], [-4.16, 6.04, 7.67], [0.83, 2.42, 8.09], [0.83, 5.02, 8.75], [-4.16, 8.57, 9.23], [0.83, 1.61, 10.24], [-4.16, 5.13, 10.8], [-4.16, 7.71, 11.46], [0.83, 4.19, 12.06], [-4.16, 6.02, 12.97], [0.83, 2.51, 13.56], [0.83, 5.07, 14.24], [-4.16, 8.58, 14.83], [0.83, 1.64, 15.73], [-4.18, 5.14, 16.3], [-4.19, 7.74, 17.0], [0.85, 4.23, 17.69], [-4.16, 5.99, 18.39], [1.02, 2.55, 19.26], [0.77, 5.16, 19.83], [-4.06, 9.11, 20.1], [-0.83, 0.94, 7.67], [-2.5, 2.42, 8.09], [-2.5, 5.02, 8.75], [-0.83, 3.46, 9.23], [0.83, 6.72, 10.24], [2.5, 5.13, 10.8], [-0.83, 2.6, 11.46], [-2.5, 4.19, 12.06], [-0.83, 0.91, 12.97], [-2.5, 2.51, 13.56], [-2.5, 5.07, 14.24], [-0.83, 3.47, 14.83], [0.85, 6.75, 15.79], [2.5, 5.15, 16.4], [-0.74, 2.59, 17.03], [-2.52, 4.14, 17.55], [-0.67, 0.97, 18.68], [-2.47, 2.42, 18.93], [-2.79, 4.94, 19.85], [-0.9, 3.64, 20.0], [-1.53, 8.53, 30.8], [-2.86, 8.38, 28.98], [-1.53, 8.53, 27.19], [-2.86, 8.38, 25.39], [-1.54, 8.59, 23.65], [-2.72, 8.41, 21.74], [-5.16, 5.75, 30.8], [0.17, 0.49, 28.98], [-5.16, 5.74, 27.19], [0.16, 0.48, 25.41], [-5.16, 5.74, 23.61], [0.17, 0.45, 21.82], [-3.35, 7.14, 30.8], [-4.68, 6.99, 28.98], [-3.35, 7.14, 27.19], [-4.67, 6.98, 25.38], [-3.34, 7.15, 23.53], [-4.65, 7.03, 21.55], [-0.62, 1.57, 30.8], [1.38, 6.52, 28.98], [-0.62, 1.56, 27.19], [1.38, 6.52, 25.4], [-0.64, 1.49, 23.57], [1.32, 6.52, 21.69], [1.19, 2.96, 30.8], [-0.14, 2.81, 28.98], [1.19, 2.96, 27.19], [-0.14, 2.79, 25.4], [1.18, 2.92, 23.58], [-0.16, 2.72, 21.87], [-3.65, 9.46, 30.8], [1.68, 4.2, 28.98], [-3.65, 9.46, 27.19], [1.67, 4.19, 25.41], [-3.66, 9.45, 23.63], [1.53, 4.27, 21.95], [-2.74, 2.5, 30.8], [-0.74, 7.45, 28.98], [-2.74, 2.49, 27.19], [-0.74, 7.45, 25.42], [-2.68, 2.5, 23.63], [-0.71, 7.42, 22.08], [-0.93, 3.89, 30.8], [-2.26, 3.74, 28.98], [-0.93, 3.89, 27.19], [-2.26, 3.74, 25.41], [-0.91, 3.9, 23.64], [-2.28, 3.73, 21.84], [0.89, 5.28, 30.8], [-0.44, 5.13, 28.98], [0.89, 5.28, 27.19], [-0.44, 5.13, 25.41], [0.86, 5.29, 23.68], [-0.48, 5.17, 21.81], [-3.05, 4.82, 30.8], [-4.37, 4.67, 28.98], [-3.04, 4.81, 27.19], [-4.37, 4.67, 25.41], [-3.04, 4.82, 23.65], [-4.29, 4.74, 21.83], [-1.23, 6.21, 30.8], [-2.56, 6.06, 28.98], [-1.23, 6.21, 27.19], [-2.56, 6.07, 25.4], [-1.24, 6.17, 23.63], [-2.49, 6.11, 21.77]], "largest_force_eV_per_A": 0.017}, "run_times": ["structure search with the learned potential PET-MAD and D3 (126 atoms): 233 s on 16 vCPUs (AMD EPYC).", "r²SCAN+rVV10 relaxation of a slab in our DFT code, 3 runs (60 to 126 atoms): 62 to 119 s each on 16 vCPUs (AMD EPYC, Intel Xeon).", "r²SCAN+rVV10 single point of a slab in our DFT code, 3 runs (60 to 126 atoms): 16 to 157 s each on 16 vCPUs (AMD EPYC, Intel Xeon)."]}